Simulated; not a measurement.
{"formula": "Bi3Se2S2Cl", "space_group": "C2/m", "property": "band gap", "method": {"name": "HSE06, without phonons or spin–orbit coupling, but for the values that name the coupling", "program": "dft", "known_error": "In our tests on 56 compounds of Tl, Pb or Bi, HSE06 without spin–orbit coupling missed the measured gap by 0.5 eV on average, and was usually too wide."}, "notes": ["HSE06's band edges were sought on its k-mesh, at points where the ground state's bands lie at or near their edges, and where its own levels pointed to a narrower gap. So a place that symmetry doesn't fix is usually taken from those bands, and is only rough.", "The change that spin–orbit coupling makes to the gap is from HSE06 made self-consistent with it.", "The gap with the coupling is the one to compare with measurement.", "In our tests on 16 gaps under 4 eV, HSE06 with the coupling was 0.2 eV narrower than measured on average, and it can be 1 eV narrower in an ionic crystal.", "Coordinates of k are in the reciprocal axes of the conventional cell.", "The remaining notes are on the crystal's structure and ground state.", "The ground state's two gaps alone don't show whether spin–orbit coupling has inverted the bands."], "caution": "The crystal's structure or ground state is in some doubt; see the notes after the results.", "structure": {"cell": {"a": 12.79, "b": 4.043, "c": 8.71, "beta": 112.96}, "sites": [["Bi", "2a", 0, 0, 0], ["Bi", "4i", 0.2018, 0, 0.7269], ["Se", "4i", 0.1674, 0, 0.3347], ["S", "4i", 0.3638, 0, 0.0505], ["Cl", "2d", 0, 0.5, 0.5]], "relaxed_in": "r²SCAN+rVV10", "starting_structure": "a calculated one, made by putting other elements into a structure from the Materials Project or the Crystallography Open Database and relaxing it with the learned potential PET-OMat"}, "values": {"band_gap_eV": 0.87, "gap_type": "indirect", "valence_top_at": "near k = (0, 0.21, 0.5)", "conduction_bottom_at": "zone-boundary point k = (1, 0, −0.5)", "least_direct_gap_eV": 1.4, "least_direct_gap_at": "zone-boundary point k = (1, 0, 0)", "band_gap_with_spin_orbit_eV": 0.31, "least_direct_gap_with_spin_orbit_eV": 0.6}, "ground_state": {"method": "r²SCAN+rVV10", "program": "dft", "energy_above_hull_meV_per_atom": 27, "band_gap_eV": 0.62, "band_gap_with_spin_orbit_eV": 0.11, "magnetic_order": "none"}, "notes_on_the_results": {"notes": ["The remaining notes are on the crystal's structure and ground state.", "The crystal's relaxation moved far from the starting structure."]}, "run_times": {"this_property": ["HSE06 single point with band energies, 3 runs (8 atoms): from 20 s (48 k-points, bands at 7 k-points) to 32 s (81 k-points, bands at 9 k-points) on 16 vCPUs (Intel Xeon), summing to 73 s.", "HSE06+SOC single point with band energies, 2 runs (8 atoms, 48 k-points): 3.7 min (bands at 5 k-points) and 3.8 min (bands at 3 k-points) on 16 vCPUs (Intel Xeon).", "Together these used 2.3 vCPU-hours."]}}